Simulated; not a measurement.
{"formula": "TmIrGe", "space_group": "Pnma", "property": "relaxed structure and formation energy", "method": {"name": "r²SCAN", "program": "our DFT code", "known_error": "On compounds of trivalent lanthanides with 4f in the core in our tests, it missed measured volumes by 1.5% and five formation enthalpies by 0.1 eV per atom on average. Its competing phases and elements may have used one too. Put on one zero, their energies agreed within 0.13 meV per atom in nine of ten, but about one magnetic run in fifty ended in another state."}, "notes": ["A learned potential took the relaxation's first steps, and DFT finished it. No distortion of lower symmetry was looked for, except any that an order of spins or orbitals brings, so the crystal may be unstable against one.", "The values with spin–orbit coupling rest on a further run, with no atom moved. All the others leave it out. The coupling's change in the states at the Fermi level is from a coarse mesh of k-points, which in our tests left it up to 0.06 per eV per atom off.", "The hull is built from a list of measured and predicted phases of these elements, in the same method. Most of those were relaxed by a learned potential and then loosely by DFT, which in a few left the potential's cell as it was.", "The states at the Fermi level are averaged over about 0.1 eV.", "The formation energy is relative to hcp Tm (taken without spin, though weak 5d moments would lower it by about 25 meV per atom), fcc Ir and diamond Ge.", "Tm is calculated as trivalent, with its 4f electrons held in the core, so their moment and levels are left out. Its PAW file is pslibrary's, regenerated with an added f projector that was set by agreement with VASP.", "Holding 4f in the core leaves false steps in formation energy from one lanthanide to the next. The energy above the hull mostly cancels these steps. A frozen 4f shell overstates the lanthanides' contraction. In our r²SCAN tests against measured cells, insulators' volumes were typically 2% too large with Pr or Nd and 1 to 2% too small with Dy to Tm, against 0.5% too large with Y, La or Lu.", "Its values with spin–orbit coupling are our DFT code's without it, plus the changes that VASP finds in r²SCAN, since our DFT code can't add it with our PAW files that hold 4f electrons in the core."], "structure": {"cell": {"a": 6.751, "b": 4.244, "c": 7.546}, "sites": [["Tm", "4c", 0.0071, 0.25, 0.192], ["Ir", "4c", 0.1608, 0.25, 0.5631], ["Ge", "4c", 0.2899, 0.25, 0.887]], "relaxed_in": "r²SCAN", "before_relaxation": {"source": "a calculated one from the Materials Project", "space_group": "Pnma", "cell": {"a": 6.755, "b": 4.242, "c": 7.556}, "sites": [["Tm", "4c", 0.0074, 0.25, 0.1925], ["Ir", "4c", 0.1604, 0.25, 0.5638], ["Ge", "4c", 0.2896, 0.25, 0.8872]]}}, "values": {"formation_energy_eV_per_atom": -1.06, "energy_above_hull_meV_per_atom": 0, "band_gap_eV": 0.0, "states_at_fermi_level_per_eV_per_atom": 0.29, "unenhanced_sommerfeld_coefficient_mJ_per_K2_per_mol_of_atoms": 0.69, "density_g_per_cm3": 13.33, "volume_Å3_per_atom": 18.01, "magnetic_order_without_4f_moments": "none", "formation_energy_with_spin_orbit_eV_per_atom": -1.059, "band_gap_with_spin_orbit_eV": 0.0, "states_at_fermi_level_with_spin_orbit_per_eV_per_atom": 0.3, "dimensions_of_bonding": 3, "is_polar": false, "nearest_neighbours_Å": {"Ir–Ge": 2.53, "Tm–Ge": 2.92}, "neighbours": {"Tm": "5 Ge (2 at 2.92, 2 at 2.98 and 1 at 2.99 Å), 6 Ir (1 at 2.99, 3 at 3.03 and 2 at 3.24 Å) and 4 Tm (2 at 3.49 and 2 at 3.59 Å) [1 more Ge at 3.50 Å]", "Ir": "4 Ge (3 at 2.53 and 1 at 2.60 Å), 6 Tm (1 at 2.99, 3 at 3.03 and 2 at 3.24 Å) and 2 Ir at 3.18 Å", "Ge": "4 Ir (3 at 2.53 and 1 at 2.60 Å) and 5 Tm (2 at 2.92, 2 at 2.98 and 1 at 2.99 Å) [1 more Tm at 3.50 Å]"}, "shortest_distances_of_other_pairs_Å": {"Ge–Ge": 3.93}, "lowest_mixture_of_other_formulas": [{"formula": "Tm3Ir2Ge3", "space_group": "Cmcm", "share_of_atoms": 0.533, "formation_energy_eV_per_atom": -1.039, "structure_is_by_analogy": true}, {"formula": "Tm4Ir7Ge6", "space_group": "Im-3m", "share_of_atoms": 0.378, "formation_energy_eV_per_atom": -0.988, "structure_is_from": "the Materials Project"}, {"formula": "TmIr", "space_group": "Pm-3m", "share_of_atoms": 0.089, "formation_energy_eV_per_atom": -1.051, "structure_is_from": "the Materials Project"}], "energy_above_that_mixture_meV_per_atom": -39}, "notes_on_the_results": {"notes": ["Learned potentials relaxed some other structures of this formula and put them higher, and DFT didn't calculate them. The nearest are in space groups P-62m and I4_1md, and are estimated to lie about 85 and 140 meV per atom higher.", "The relaxed crystal is itself among the listed phases, one from the Materials Project, and the Materials Project or the COD lists a sample in its space group.", "No lower state came from starting with parallel spins.", "Its electrons could fill whole bands, but these overlap the next by at least 0.86 eV."]}, "run_times": {"relaxation_and_ground_state": ["The learned potential PET-OMat, first guess at the structure, which DFT may not use (12 atoms): 9 s on 4 vCPUs (AMD EPYC).", "Our DFT code, r²SCAN single point, 4 runs (12 atoms): from 14 s (144 k-points, light settings) to 28 s (144 k-points, spin-polarised, light settings) on 4 vCPUs (AMD EPYC), summing to 87 s.", "Our DFT code, r²SCAN single point (12 atoms, 420 k-points): 14 s on 16 vCPUs (AMD EPYC).", "Our DFT code, r²SCAN relaxation (12 atoms, 168 k-points, 5 steps): 14 s on 16 vCPUs (AMD EPYC).", "Our DFT code, r²SCAN single point with band energies (12 atoms, 224 k-points, bands at 198 k-points): 19 s on 16 vCPUs (AMD EPYC)."]}}